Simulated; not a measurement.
{"formula": "Co2N", "space_group": "Pnnm", "property": "dilute substitutional solute", "of": {"solute": "Zr", "on_the_site_of": "Co"}, "method": {"name": "r²SCAN supercell, relaxed in a fixed cell and corrected for its strain", "program": "dft", "known_error": "In pure non-magnetic metals, plain r²SCAN missed 22 measured heats of solution by 0.13 eV on average and up to 0.5, 32 changes of volume by 0.6 Å³ and up to 3.8, with transition metals' the worst, and 18 bindings with a vacancy by 0.07 eV and up to 0.2, and all three heats at saturation were 0.3 to 0.7 eV too high; no compound was checked; no magnet was checked in this functional."}, "notes": ["One atom of Zr took the place of one of Co in an antiferromagnetic supercell of 96 atoms that repeats every 10.3 Å, and the atoms were relaxed in the fixed cell.", "The remaining notes are on the crystal's structure and ground state.", "r²SCAN can give a metal moments that are too large, or that the real one lacks, and can choose the wrong order.", "r²SCAN puts the magnetic metals Cr, Fe and Co too low in energy beside many of their compounds, so this crystal's energy above the hull may be too high."], "caution": "The crystal's structure or ground state is in some doubt; see the notes after the results.", "structure": {"cell": {"a": 4.297, "b": 4.575, "c": 2.796}, "sites": [["Co", "4g", 0.2603, 0.3274, 0], ["N", "2a", 0, 0, 0]], "relaxed_in": "r²SCAN", "starting_structure": "a measured one from the Crystallography Open Database"}, "values": {"replaces": "Co", "heat_of_solution_from_its_element_eV": -1.97, "chemical_potential_of_the_replaced_atom_for_that_heat_from_its_element_eV": 0.0, "heat_of_solution_at_saturation_eV": 2.25, "change_of_volume_Å3_per_solute_atom": 12.0}, "ground_state": {"method": "r²SCAN", "program": "dft", "energy_above_hull_meV_per_atom": 197, "magnetic_order": "antiferromagnetic"}, "notes_on_the_results": {"notes": ["Its heat of solution on Co is −1.97 eV, counted from ω-Zr (space group P6/mmm, lower in r²SCAN than its usual form), so dissolving it gives off heat. By these energies the host lies above a mixture of other phases, and so can't grow in equilibrium. The conditions that those would set stand in for its growth, with a chemical potential, counted from the element at 0 K, of 0.00 eV for Co. Those conditions are richer in its gas than 1 bar at 1000 K, so that limit isn't kept here. At saturation the heat on Co is 2.25 eV, with chemical potentials, counted from the elements at 0 K, of −4.21 eV for Zr and 0.00 eV for Co, in equilibrium with elemental Co and solid Zr₃N₄ from the Materials Project. The higher the heat at saturation, the less dissolves there. The other elements' sites weren't calculated, and may be cheaper. The host lies 192 meV per atom above its competing phases of other formulas, and is taken as level with them for the chemical potentials, which is a convention: setting them by the host and some of those phases could move a heat by many times that much. Such a host may gain by merely losing an atom of Co, so this heat doesn't show that the Zr is bound in the empty site.", "Relaxing moves the nearest atoms: 3 N by 0.21 Å outwards on average. The Zr ends 0.05 Å off the site, and as nearest neighbours has 3 N at 2.11 Å. By the cell's stress and the host's bulk modulus, each atom of Zr would swell the crystal by 12.0 Å³, or 131% of a mean atom's volume. For the fixed cell's strain, 0.07 eV has been taken off its energy there. For a large misfit, larger cells changed the heats by up to 0.2 eV in our three tests, and may change them by more. The Zr itself has next to no moment. The cell has a net moment of 2.04 μB.", "No site between the atoms was calculated. The cell was relaxed again after the Zr had been pushed 0.3 Å off its place, so that no symmetry could hold it. That gained no more than 0.02 eV. A lower form may still have been missed. Zero-point motion and the entropy of vibrations are left out.", "The remaining notes are on the crystal's structure and ground state.", "In its magnetic order, a distortion shifts atoms by up to 0.01 Å, which is averaged out in the structure that is given."]}, "run_times": {"this_property": ["Choice of a supercell: 3 s on 16 vCPUs (AMD EPYC).", "r²SCAN single point, 5 runs (spin-polarised): from 24 s (12 atoms, 1,536 k-points) to 4.3 min (96 atoms, 3×3×3 k-mesh) on 16 vCPUs (AMD EPYC), summing to 9.9 min.", "r²SCAN single point (96 atoms, 192 k-points, spin-polarised): 11 min on 32 vCPUs (AMD EPYC).", "r²SCAN relaxation in a fixed cell, 3 runs (96 atoms, 3×3×3 k-mesh, spin-polarised): from 7.2 min (5 steps) to 9.7 min (7 steps) on 16 vCPUs (AMD EPYC), summing to 26 min.", "Together these used 16 vCPU-hours.", "Its runs, timed or not, include those on the perfect crystal, but not any shared ones behind its elements' energies and its competing phases."]}}